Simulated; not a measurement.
{"formula": "ZrTeS4", "space_group": "Pmn2_1", "property": "phonon spectrum", "method": {"name": "harmonic phonons by finite displacements in r²SCAN+rVV10", "program": "Our DFT code for the forces and phonopy 4.13 for the interpolation, with our own scripts for the force constants and sums", "known_error": "In our tests of r²SCAN, 11 of 136 crystals with a measured structure had an imaginary mode, and in 7 crystals whose lowest mode was at 20i to 73i cm⁻¹, VASP's lay within 9 cm⁻¹ of it."}, "notes": ["The force constants are from frozen waves at 8 distinct wavevectors, on a superlattice that is at least 7 Å across.", "The LO–TO splitting is from Born charges and ε∞ found by perturbation theory in our DFT code with r²SCAN.", "The zone's boundary is listed only where a wave doubles the cell.", "The dispersion's lines are in the reciprocal axes of the conventional cell, and run from Γ up to the wave that doubles the primitive cell. A point with * is interpolated, which is least sure for the lowest branches, and can make a real mode imaginary. At ζ = 0 the longitudinal modes have their shift for that direction. On a superlattice under 10 Å across, a low mode with * can be off by half or more, as one was in our test of HfVGe.", "A negative frequency is an imaginary one.", "Wavevectors q are in the reciprocal axes of the conventional cell.", "The values leave out spin–orbit coupling.", "The remaining notes are on the crystal's structure and ground state.", "The gap in r²SCAN+rVV10 is typically 20 to 30% too narrow, by our tests."], "caution": "Some of these results are doubtful; see the notes after them.", "values": {"has_imaginary_modes": true, "most_imaginary_frequency_cm-1": -51, "most_imaginary_at": "q = (1/2, 0, 0)", "highest_frequency_cm-1": 329, "optical_frequencies_at_gamma_cm-1": [17, 23, 25, 46, 49, 53, 54, 113, 116, 119, 125, 148, 149, 179, 181, 210, 213, 233, 237, 241, 242, 244, 245, 263, 265, 267, 268, 298, 303, 313, 314, 317, 329], "frequencies_at_zone_boundary_cm-1": {"q = (1/2, 0, 0)": [-51, -51, 62, 62, 70, 70, 121, 121, 126, 126, 147, 147, 181, 181, 186, 186, 209, 209, 221, 221, 235, 235, 245, 245, 247, 247, 267, 267, 272, 272, 275, 275, 302, 302, 316, 316], "q = (1/2, 0, 1/2)": [-51, -51, 62, 62, 70, 70, 122, 122, 125, 125, 147, 147, 181, 181, 185, 185, 210, 210, 221, 221, 235, 235, 245, 245, 247, 247, 268, 268, 269, 269, 276, 276, 302, 302, 316, 316], "q = (1/2, 1/2, 1/2)": [-43, -43, 58, 58, 63, 63, 93, 93, 116, 116, 136, 136, 145, 145, 167, 167, 210, 210, 232, 232, 236, 236, 249, 249, 252, 252, 256, 256, 264, 264, 293, 293, 307, 307, 318, 318], "q = (1/2, 1/2, 0)": [-43, -43, 58, 58, 63, 63, 93, 93, 117, 117, 136, 136, 145, 145, 168, 168, 210, 210, 232, 232, 236, 236, 249, 249, 252, 252, 256, 256, 264, 264, 293, 293, 308, 308, 318, 318], "q = (0, 1/2, 0)": [-15, 16, 42, 43, 48, 50, 73, 74, 106, 112, 116, 122, 132, 136, 169, 171, 176, 181, 237, 240, 240, 242, 249, 252, 256, 259, 276, 276, 284, 288, 291, 297, 308, 311, 318, 329], "q = (0, 1/2, 1/2)": [6, 6, 45, 45, 46, 46, 74, 74, 114, 114, 115, 115, 134, 134, 170, 170, 179, 179, 239, 239, 241, 241, 250, 250, 258, 258, 276, 276, 286, 286, 293, 293, 314, 314, 320, 320], "q = (0, 0, 1/2)": [13, 13, 18, 18, 35, 35, 37, 37, 53, 53, 117, 117, 119, 119, 149, 149, 180, 180, 212, 212, 235, 235, 243, 243, 244, 244, 264, 264, 267, 267, 301, 301, 315, 315, 327, 327]}, "dispersion_cm-1": {"(ζ, 0, 0)": {"ζ = 0": [0, 0, 0, 17, 25, 46, 49, 53, 54, 65, 115, 119, 125, 148, 149, 153, 181, 210, 213, 233, 237, 241, 242, 244, 245, 263, 265, 267, 267, 298, 303, 311, 313, 314, 317, 329], "ζ = 1/4*": [-13, 28, 56, 57, 64, 71, 117, 118, 132, 134, 147, 147, 148, 150, 202, 203, 207, 209, 216, 218, 233, 233, 242, 243, 245, 251, 262, 269, 282, 283, 291, 292, 301, 302, 303, 315], "ζ = 1/2": [-51, -51, 62, 62, 70, 70, 121, 121, 126, 126, 147, 147, 181, 181, 186, 186, 209, 209, 221, 221, 235, 235, 245, 245, 247, 247, 267, 267, 272, 272, 275, 275, 302, 302, 316, 316]}, "(0, ζ, 0)": {"ζ = 0": [0, 0, 0, 17, 23, 25, 46, 49, 53, 54, 113, 119, 125, 139, 148, 179, 181, 207, 210, 233, 237, 241, 242, 245, 245, 263, 265, 267, 267, 287, 298, 313, 314, 317, 323, 329], "ζ = 1/4*": [9, 22, 26, 47, 49, 52, 56, 59, 71, 77, 111, 124, 136, 142, 174, 176, 184, 191, 228, 235, 238, 242, 244, 253, 254, 258, 263, 271, 274, 290, 299, 305, 314, 315, 318, 328], "ζ = 1/2": [-15, 16, 42, 43, 48, 50, 73, 74, 106, 112, 116, 122, 132, 136, 169, 171, 176, 181, 237, 240, 240, 242, 249, 252, 256, 259, 276, 276, 284, 288, 291, 297, 308, 311, 318, 329]}, "(0, 0, ζ)": {"ζ = 0": [0, 0, 0, 17, 23, 25, 46, 49, 53, 54, 113, 115, 119, 125, 148, 149, 179, 181, 210, 213, 233, 237, 241, 242, 245, 245, 263, 265, 267, 268, 298, 303, 313, 317, 325, 329], "ζ = 1/4*": [7, 10, 16, 19, 23, 28, 43, 46, 53, 53, 115, 116, 118, 123, 148, 149, 179, 181, 211, 213, 234, 236, 242, 243, 244, 244, 264, 264, 267, 267, 299, 302, 314, 316, 326, 328], "ζ = 1/2": [13, 13, 18, 18, 35, 35, 37, 37, 53, 53, 117, 117, 119, 119, 149, 149, 180, 180, 212, 212, 235, 235, 243, 243, 244, 244, 264, 264, 267, 267, 301, 301, 315, 315, 327, 327]}}, "density_of_states": {"bin_width_cm-1": 20, "percent_of_modes": [1, 3, 7, 7, 2, 4, 5, 6, 4, 6, 5, 9, 13, 9, 7, 10, 1], "percent_imaginary": 1.7}, "mean_frequency_cm-1": null, "zero_point_energy_meV_per_atom": null, "vibrational_entropy_J_per_K_mol_atoms": null, "isochoric_heat_capacity_J_per_K_mol_atoms": null}, "structure": {"cell": {"a": 3.726, "b": 6.572, "c": 11.794}, "sites": [["Zr", "2a", 0, 0.0858, 0], ["Te", "2a", 0, 0.4154, 0.5008], ["S", "2a", 0, 0.0768, 0.3793], ["S", "2a", 0, 0.4085, 0.8753], ["S", "2a", 0, 0.7638, 0.1257], ["S", "2a", 0, 0.75, 0.6214]], "relaxed_in": "r²SCAN+rVV10", "starting_structure": "a calculated one from the Open Quantum Materials Database"}, "ground_state": {"method": "r²SCAN+rVV10", "program": "our DFT code", "energy_above_hull_meV_per_atom": 106, "magnetic_order": "none"}, "notes_on_the_results": {"notes": ["There are imaginary modes at 5 of the 8 wavevectors that were calculated. The lowest calculated mode is 51i cm⁻¹ at q = (1/2, 0, 0). It has 63% of its kinetic energy on Te and 37% on S. Te moves furthest. So the crystal would distort at 0 K, unless zero-point motion prevents it. Heat can make such a structure stable, which harmonic phonons can't show.", "The optical frequencies at Γ are without the shift of the longitudinal modes, which takes none above the highest.", "The sums over the modes don't count as values, since they need every mode to be real. With every imaginary mode, which is 1.7% of all, taken as a real one of the same size, the sums over the zone give a mean frequency of 191 cm⁻¹, a zero-point energy of 35.5 meV per atom, and at 298 K an entropy of 32.5 and a heat capacity of 22.9 J/(K·mol of atoms).", "The remaining notes are on the crystal's structure and ground state.", "The crystal's relaxation moved far from the starting structure."]}, "run_times": {"this_property": ["Our DFT code, r²SCAN+rVV10 single point (12 atoms, 96 k-points): 29 s on 4 vCPUs (Intel Xeon).", "Our DFT code, r²SCAN+rVV10 single point, 96 runs: from 7 s (12 atoms, 96 k-points) to 41 s (24 atoms, 48 k-points) on 16 vCPUs, summing to 35 min.", "Our DFT code, r²SCAN DFPT permittivity and Born charges with their ground state (12 atoms, 80 k-points, 336-point k-mesh for the density and further k-points of its own for the field's response): 3.7 min on 16 vCPUs (AMD EPYC).", "phonopy, phonon spectrum and thermal properties from given force constants (12 atoms): 3 s on 4 vCPUs (Intel Xeon).", "phonopy, phonon density of states from given force constants (12 atoms): 1 s on 4 vCPUs (Intel Xeon).", "phonopy, phonon dispersion from given force constants (12 atoms): 1 s on 4 vCPUs (Intel Xeon).", "Together these used 10 vCPU-hours."]}}